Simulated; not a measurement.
{"formula": "PbGa2Br8", "space_group": "C2/m", "property": "relaxed structure and formation energy", "method": {"name": "r²SCAN+rVV10", "program": "dft", "known_error": "On crystals of molecules or chains in our tests, it missed measured formation enthalpies by 0.07 eV per atom and volumes by 3% on average. Its competing phases and elements may have used any of our builds. Put on one zero, their energies agreed within 0.13 meV per atom in nine of ten, but about one magnetic run in fifty ended in another state."}, "notes": ["The values with spin–orbit coupling rest on a further run, with no atom moved. All the others leave it out. In our tests on four compounds of Pb, formation energies lay 0.12 eV per atom below measured enthalpies on average without the coupling, and 0.03 below with it.", "The hull is built from a list of measured and predicted phases of these elements, in the same method. Most of those were relaxed by a learned potential and then loosely by DFT, which in a few left the potential's cell as it was.", "Without spin–orbit coupling, which lowers free atoms of Tl, Pb, Bi and Po, the cohesive energy is too high.", "A label such as Br1 counts that element's sites, in the structure's order.", "The formation energy is relative to fcc Pb, α-Ga and solid Br₂.", "Without spin–orbit coupling, the gap in r²SCAN+rVV10 of a halide of Tl or Pb is typically about 10% too narrow.", "With spin–orbit coupling a gap in r²SCAN+rVV10 is usually too narrow, so it needn't be nearer the real one than the gap without."], "structure": {"cell": {"a": 14.119, "b": 8.023, "c": 6.66, "beta": 96.64}, "sites": [["Pb", "2a", 0, 0, 0], ["Ga", "4i", 0.1855, 0, 0.6333], ["Br", "4i", 0.185, 0, 0.2792], ["Br", "4i", 0.3414, 0, 0.7748], ["Br", "8j", 0.0984, 0.2331, 0.7301]], "relaxed_in": "r²SCAN+rVV10", "before_relaxation": {"source": "a calculated one, made by putting other elements into a structure from the Materials Project or the Crystallography Open Database and relaxing it with the learned potential PET-OMat", "space_group": "C2/m", "cell": {"a": 14.43, "b": 9.587, "c": 6.735, "beta": 96.15}, "sites": [["Pb", "2a", 0, 0, 0], ["Ga", "4i", 0.1883, 0, 0.6366], ["Br", "4i", 0.1844, 0, 0.2811], ["Br", "4i", 0.3423, 0, 0.7723], ["Br", "8j", 0.1035, 0.1978, 0.7404]]}}, "values": {"formation_energy_eV_per_atom": -0.95, "energy_above_hull_meV_per_atom": 21, "cohesive_energy_eV_per_atom": 2.86, "band_gap_eV": 3.48, "gap_is_direct": false, "least_direct_gap_eV": 3.62, "density_g_per_cm3": 4.37, "volume_Å3_per_atom": 34.06, "magnetic_order": "none", "formation_energy_with_spin_orbit_eV_per_atom": -0.922, "band_gap_with_spin_orbit_eV": 3.12, "least_direct_gap_with_spin_orbit_eV": 3.28, "dimensions_of_bonding": 1, "is_polar": false, "nearest_neighbours_Å": {"Ga–Br": 2.29, "Pb–Br": 3.03}, "neighbours": {"Pb": "6 Br (2 at 3.03 and 4 at 3.04 Å) [PbBr₆ octahedron, angles 76 to 104°]", "Ga": "4 Br (1 at 2.29, 1 at 2.36 and 2 at 2.37 Å) [GaBr₄ tetrahedron, angles 104 to 113°]", "Br1": "1 Ga at 2.36 Å and 1 Pb at 3.03 Å (Ga–Br–Pb 121°)", "Br2": "1 Ga at 2.29 Å", "Br3": "1 Ga at 2.37 Å and 1 Pb at 3.04 Å (Ga–Br–Pb 88°)"}, "shortest_distances_of_other_pairs_Å": {"Pb–Ga": 3.78}, "lowest_mixture_of_other_formulas": [{"formula": "GaBr3", "space_group": "P2_1/c", "share_of_atoms": 0.727, "formation_energy_eV_per_atom": -0.912, "structure_is_from": "the Materials Project"}, {"formula": "PbBr2", "space_group": "Pnma", "share_of_atoms": 0.273, "formation_energy_eV_per_atom": -1.055, "structure_is_from": "the Materials Project"}], "energy_above_that_mixture_meV_per_atom": 1}, "notes_on_the_results": {"notes": ["DFT reaches this structure both by itself and after a learned potential has taken the relaxation's first steps. No distortion of lower symmetry was looked for, except any that an order of spins or orbitals brings, so the crystal may be unstable against one.", "Through its 6 Br, Pb shares edges with 2 Ga, and corners with 2 Ga. Through its 4 Br, Ga shares an edge with 1 Pb, and a corner with 1 Pb.", "The strongest bonds, judged by their lengths, form chains, and the shortest contact between those is Br–Br at 3.74 Å.", "The crystal lies 21 meV per atom above another structure of this formula, one from Alexandria in space group C2/c. That structure has a formation energy of −0.970 eV per atom and 32.7 Å³ per atom, and is listed with 22 atoms in its primitive cell. On its own mesh of k-points, that structure's gap is 3.7 eV in r²SCAN+rVV10.", "No moments survive from a start with parallel spins.", "The band gap is indirect, from a point near k = (0.73, 0.07, −0.18) to a point near k = (0, 0, 0.22). The least direct gap lies at a point near k = (0.03, 0, 0.15). Here k is in the reciprocal axes of the conventional cell."]}, "run_times": {"relaxation_and_ground_state": ["r²SCAN+rVV10 single point, 3 runs (11 atoms): from 9 s (24 k-points) to 26 s (30 k-points, spin-polarised) on 4 vCPUs (Intel Xeon), summing to 54 s.", "r²SCAN+rVV10 relaxation, 3 runs (11 atoms): from 7 s (120 k-points, 2 steps) to 18 s (30 k-points, 8 steps) on 16 vCPUs (Intel Xeon), summing to 33 s.", "r²SCAN+rVV10 relaxation (11 atoms, 12 k-points, 6 steps): 17 s on 4 vCPUs (Intel Xeon).", "r²SCAN+rVV10 single point with band energies, 2 runs (11 atoms, 30 k-points): 7 s (bands at 38 k-points) and 16 s (bands at 78 k-points) on 16 vCPUs (Intel Xeon).", "r²SCAN+rVV10 single point with band energies (11 atoms, 30 k-points, bands at 15 k-points): 13 s on 4 vCPUs (Intel Xeon).", "r²SCAN+rVV10+SOC single point with band energies, 2 runs (11 atoms, 24 k-points): 12 s (bands at 12 k-points) and 20 s (with a search for the band edges over many further k-points) on 16 vCPUs (Intel Xeon).", "Together these used 29 vCPU-minutes."]}}